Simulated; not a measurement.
{"layers_of": "I", "formula": "I", "series": "Only the coverage changes.", "face": "Ni₂Al₃(10-11)", "about": "Part of a network of reactions for the thermal atomic layer deposition of Ni2Al3 on itself. The slab was cut from the crystal at rev-vdW-DF2's lattice (a = 4.023, c = 4.895 Å), and is 8.5 Å thick, with its lowest 56% of atoms held and Al outermost. In rev-vdW-DF2 it had the lowest surface energy of 27 endings of 9 low-index faces that aren't polar, each in its smallest cell, at chemical potentials midway between those of the film's equilibria with its two neighbouring solids. In rev-vdW-DF2's tests of this slab with Cl, CO and an adatom, a finer k-mesh than the energies' moved an energy of adsorption by up to 0.01 eV (0.9%), a wider cell (where the site was the same) by 0.01 eV (0.9%), and more held layers by 0.04 eV (2.9%), where the percentages are of those energies' mean size.", "method": "Plane-wave PAW DFT in our DFT code. rev-vdW-DF2 made the structures and vibrations, from starts that learned potentials proposed, and r²SCAN+rVV10, optB88-vdW and RPBE are single points on those structures. optB88-vdW is close kin to rev-vdW-DF2, so their agreement shows little. RPBE has no dispersion, so it binds large fragments too weakly, to the slab and to each other. A star marks what is adsorbed. Energies are electronic, with no zero-point energy unless they say so. PET-MAD ran with D3 dispersion. The slab is Al60Ni30, with its lowest 50 atoms held, in a cell of 1.21 nm² by 25 Å, with a dipole correction. Its k-mesh is 2×2 shifted for structures and 3×3 for energies, which are extrapolated from a Gaussian smearing of 0.2 eV. Each energy had a search for lower electronic states. rev-vdW-DF2's also tested for a magnet, and the other methods have spin only where it found one. Each layer is the lowest that was found with every copy whole and touching the slab, and with no atom of the slab over about 1.8 Å from its site. It has to repeat with the cell, so an order that doesn't fit is missed. Copies may not come within bonding distance, of about 1.25 single bonds, except by metal, Si or B atoms, or as bare P. Nothing here tests a layer against breaking up, or against a compound of the film.", "known_errors": ["Against 9 binding energies of H, O and small molecules on Ru, Rh and Ir, derived from measurements, the mean absolute error was 0.33 eV (29% of the mean size) in rev-vdW-DF2, 0.49 (43%) in r²SCAN+rVV10, 0.33 (29%) in optB88-vdW and 0.29 (25%) in RPBE. In rev-vdW-DF2, all of them were too strong. RPBE's error is mostly that of NH₃ and two alkanes, which it binds too weakly or not at all. In rev-vdW-DF2, 7 differences between them of over 0.2 eV (0.61 on average) were 25% off, and 100% had the right sign. So rev-vdW-DF2 missed our pass mark (0.2 eV and 25%, with differences under 50% off and 85% right in sign). Trends between faces are barely tested. No measured case had a halogen, a precursor or a large ligand, or was on Mo or a compound.", "Against the 7 densest layers seen in vacuum on Ru and Rh, the mean absolute error was 0.10 of a layer (17% of the mean size) in rev-vdW-DF2, 0.14 (23%) in r²SCAN+rVV10, 0.10 (17%) in optB88-vdW and 0.08 (14%) in RPBE. Ours end where one more molecule binds by under 30 kT, partly at assumed temperatures, and Cl's and Br's were 56% and 31% too dense in rev-vdW-DF2, though slow sticking may limit the measured ones. Against 2 measured falls of binding with coverage on Ru, the mean absolute error was 0.18 eV (41% of the mean size) in rev-vdW-DF2, 0.15 (34%) in r²SCAN+rVV10, 0.18 (40%) in optB88-vdW and 0.07 (16%) in RPBE. So rev-vdW-DF2 met our pass mark (20% in the layers, and 0.2 eV and 50% in the falls). No measured case was of a large ligand, or on Mo or a compound.", "For 42 random fragments and faces, a search twice as long from another seed differed by 0.010 eV a copy on average over 216 counts (4% of their mean change with coverage), and 0.24 at worst, where no atom of the slab had moved by over 0.8 Å. Where one had, it was 0.037 eV a copy on average over 69 counts (11% of their mean change with coverage), and 0.23 at worst.", "In 54 random cases with no spin in the narrower cells, VASP's r²SCAN+rVV10 gave the changes in a copy's mean energy with coverage within 0.011 eV of this program's on average (2.4% of their mean size), and 0.05 eV at worst."], "search": "At each count the learned potential PET-MAD began 64 to 80 relaxations, of ordered and random arrangements and of changes to the lowest. Another learned potential also ranked the lowest, with short anneals. DFT relaxed up to 4 of each count, and a lower one may exist.", "reaction": "½ I2(g) → I*", "how_to_read": "A further copy's energy is the mean for those added since the row before. Structures have z from the clean slab's highest atom. Only the last listed copy vibrates, with everything else still, and it needn't be a typical one.", "clean_face_in_rev-vdW-DF2": {"sides_Å": [[11.72, 0.0], [-5.55, 10.32]], "repeats_of_its_smallest_cell": 5, "work_function_eV": 3.87, "highest_atoms_Å": "Ni -1.27 9.65 -1.27; Ni 0.83 1.39 -1.27; Ni 2.19 7.58 -1.27; Ni 5.64 5.52 -1.28; Ni 9.09 3.45 -1.27; Ni 6.43 2.92 -1.21; Ni 2.98 4.98 -1.21; Ni 9.88 0.86 -1.21; Ni -3.93 9.11 -1.21; Ni -0.48 7.05 -1.21; Al 5.34 1.11 0.00; Al 1.90 3.17 0.00; Al 3.25 9.36 0.00; Al 6.70 7.30 0.00; Al -1.56 5.23 0.00; Al 7.98 1.59 -0.06; Al 4.53 3.67 -0.06; Al 5.88 9.85 -0.06; Al -2.38 7.78 -0.06; Al 1.07 5.72 -0.06; Al 0.63 8.89 -0.01; Al 2.72 0.63 0.00; Al 4.08 6.82 0.00; Al 7.53 4.76 -0.01; Al -0.73 2.70 -0.01"}, "layers": [{"copies": 1, "per_nm²": 0.8, "each_further_copy_eV": {"rev-vdW-DF2": -2.24, "r²SCAN+rVV10": -2.4, "optB88-vdW": -2.26, "RPBE": -1.95, "range": "0.45 eV, 20% of their mean size (0.16 eV without RPBE)", "signs": "agree"}, "in_rev-vdW-DF2": {"copies_by_their_bonds": {"I to 2 Al": 1}, "bonds_to_the_slab_Å": {"I–Al": "2.83"}, "mean_bader_charge_e": -0.73, "work_function_eV": 4.08, "largest_move_of_a_slab_atom_Å": 0.28, "the_last_copy's_wavenumbers_cm-1": "35 42 103", "structure_Å": "I -0.86 8.42 2.54"}}, {"copies": 2, "per_nm²": 1.7, "each_further_copy_eV": {"rev-vdW-DF2": -2.26, "r²SCAN+rVV10": -2.43, "optB88-vdW": -2.29, "RPBE": -1.97, "range": "0.46 eV, 21% of their mean size (0.17 eV without RPBE)", "signs": "agree"}, "mean_of_all_copies_eV": {"rev-vdW-DF2": -2.25, "r²SCAN+rVV10": -2.42, "optB88-vdW": -2.28, "RPBE": -1.96}, "in_rev-vdW-DF2": {"copies_by_their_bonds": {"I to 2 Al": 2}, "bonds_to_the_slab_Å": {"I–Al": "2.81 to 2.82"}, "to_the_nearest_other_copy_Å": "6.01", "mean_bader_charge_e": -0.73, "work_function_eV": 4.24, "largest_move_of_a_slab_atom_Å": 0.29, "the_last_copy's_wavenumbers_cm-1": "35 44 106", "structure_Å": "I -0.87 8.42 2.55; I 7.83 3.22 2.55"}}, {"copies": 3, "per_nm²": 2.5, "each_further_copy_eV": {"rev-vdW-DF2": -2.06, "r²SCAN+rVV10": -2.16, "optB88-vdW": -2.12, "RPBE": -1.68, "range": "0.48 eV, 24% of their mean size (0.10 eV without RPBE)", "signs": "agree"}, "mean_of_all_copies_eV": {"rev-vdW-DF2": -2.19, "r²SCAN+rVV10": -2.33, "optB88-vdW": -2.22, "RPBE": -1.87}, "in_rev-vdW-DF2": {"copies_by_their_bonds": {"I to 2 Al": 3}, "bonds_to_the_slab_Å": {"I–Al": "2.81 to 2.84"}, "to_the_nearest_other_copy_Å": "5.97 to 6.11", "mean_bader_charge_e": -0.72, "work_function_eV": 4.45, "largest_move_of_a_slab_atom_Å": 0.27, "the_last_copy's_wavenumbers_cm-1": "35 43 105", "structure_Å": "I 6.06 4.33 2.50; I 0.97 7.44 2.50; I -0.45 1.12 2.53"}}, {"copies": 4, "per_nm²": 3.3, "each_further_copy_eV": {"rev-vdW-DF2": -2.05, "r²SCAN+rVV10": -2.18, "optB88-vdW": -2.09, "RPBE": -1.64, "range": "0.54 eV, 27% of their mean size (0.13 eV without RPBE)", "signs": "agree"}, "mean_of_all_copies_eV": {"rev-vdW-DF2": -2.15, "r²SCAN+rVV10": -2.29, "optB88-vdW": -2.19, "RPBE": -1.81}, "in_rev-vdW-DF2": {"copies_by_their_bonds": {"I to 2 Al": 4}, "bonds_to_the_slab_Å": {"I–Al": "2.80 to 2.85"}, "to_the_nearest_other_copy_Å": "4.28", "mean_bader_charge_e": -0.71, "work_function_eV": 4.57, "largest_move_of_a_slab_atom_Å": 0.26, "the_last_copy's_wavenumbers_cm-1": "40 43 104", "structure_Å": "I 9.40 2.37 2.51; I 0.81 7.38 2.51; I 1.31 0.09 2.51; I 4.54 5.27 2.51"}}, {"copies": 5, "per_nm²": 4.1, "each_further_copy_eV": {"rev-vdW-DF2": -1.82, "r²SCAN+rVV10": -1.91, "optB88-vdW": -1.84, "RPBE": -1.26, "range": "0.65 eV, 38% of their mean size (0.09 eV without RPBE)", "signs": "agree"}, "mean_of_all_copies_eV": {"rev-vdW-DF2": -2.09, "r²SCAN+rVV10": -2.22, "optB88-vdW": -2.12, "RPBE": -1.7}, "in_rev-vdW-DF2": {"copies_by_their_bonds": {"I to 2 Al": 5}, "bonds_to_the_slab_Å": {"I–Al": "2.81 to 2.82"}, "to_the_nearest_other_copy_Å": "4.02", "mean_bader_charge_e": -0.69, "work_function_eV": 4.66, "largest_move_of_a_slab_atom_Å": 0.23, "the_last_copy's_wavenumbers_cm-1": "41 60 105", "structure_Å": "I 1.23 0.21 2.48; I 9.49 2.27 2.48; I -0.87 8.46 2.48; I 2.58 6.40 2.48; I 6.04 4.34 2.48"}}, {"copies": 6, "per_nm²": 5.0, "each_further_copy_eV": {"rev-vdW-DF2": -1.54, "r²SCAN+rVV10": -1.65, "optB88-vdW": -1.57, "RPBE": -0.98, "range": "0.67 eV, 47% of their mean size (0.11 eV without RPBE)", "signs": "agree"}, "mean_of_all_copies_eV": {"rev-vdW-DF2": -1.99, "r²SCAN+rVV10": -2.12, "optB88-vdW": -2.03, "RPBE": -1.58}, "in_rev-vdW-DF2": {"copies_by_their_bonds": {"I to 2 Al": 6}, "bonds_to_the_slab_Å": {"I–Al": "2.74 to 2.92"}, "to_the_nearest_other_copy_Å": "4.10 to 4.16", "mean_bader_charge_e": -0.68, "work_function_eV": 4.7, "largest_move_of_a_slab_atom_Å": 0.27, "the_last_copy's_wavenumbers_cm-1": "38 49 102", "structure_Å": "I 1.24 0.26 2.46; I 9.42 2.33 2.49; I 2.71 6.32 2.50; I -0.86 8.37 2.48; I 7.23 5.95 2.45; I 4.88 2.52 2.51"}}, {"copies": 7, "per_nm²": 5.8, "each_further_copy_eV": {"rev-vdW-DF2": -1.46, "r²SCAN+rVV10": -1.57, "optB88-vdW": -1.48, "RPBE": -0.85, "range": "0.72 eV, 54% of their mean size (0.11 eV without RPBE)", "signs": "agree"}, "mean_of_all_copies_eV": {"rev-vdW-DF2": -1.92, "r²SCAN+rVV10": -2.04, "optB88-vdW": -1.95, "RPBE": -1.48}, "in_rev-vdW-DF2": {"copies_by_their_bonds": {"I to 2 Al": 7}, "bonds_to_the_slab_Å": {"I–Al": "2.72 to 2.95"}, "to_the_nearest_other_copy_Å": "4.11 to 4.17", "mean_bader_charge_e": -0.67, "work_function_eV": 4.73, "largest_move_of_a_slab_atom_Å": 0.31, "the_last_copy's_wavenumbers_cm-1": "43 48 104", "structure_Å": "I -0.57 1.15 2.48; I 1.04 7.41 2.46; I 5.23 7.07 2.44; I 3.17 3.45 2.50; I 8.83 4.98 2.46; I -2.54 9.43 2.45; I 6.85 1.35 2.49"}}, {"copies": 8, "per_nm²": 6.6, "each_further_copy_eV": {"rev-vdW-DF2": -0.8, "r²SCAN+rVV10": -0.93, "optB88-vdW": -0.79, "RPBE": -0.08, "range": "0.85 eV, 131% of their mean size (0.14 eV without RPBE)", "signs": "agree"}, "mean_of_all_copies_eV": {"rev-vdW-DF2": -1.78, "r²SCAN+rVV10": -1.91, "optB88-vdW": -1.81, "RPBE": -1.3}, "in_rev-vdW-DF2": {"copies_by_their_bonds": {"I to 2 Al": 5, "I to 1 Al": 2, "I to 3 Al": 1}, "bonds_to_the_slab_Å": {"I–Al": "2.61 to 2.96"}, "to_the_nearest_other_copy_Å": "3.56 to 3.95", "mean_bader_charge_e": -0.67, "work_function_eV": 4.76, "largest_move_of_a_slab_atom_Å": 0.45, "the_last_copy_is_bonded": "I to 1 Al", "the_last_copy's_wavenumbers_cm-1": "50 64 116", "structure_Å": "I 6.32 4.77 2.44; I -4.67 10.26 2.46; I 3.33 2.50 2.07; I 9.44 2.31 2.49; I 1.12 5.62 2.82; I 3.91 8.12 2.35; I 0.39 9.98 2.51; I -2.39 7.20 2.65"}}, {"copies": 9, "per_nm²": 7.4, "each_further_copy_eV": {"rev-vdW-DF2": -1.15, "r²SCAN+rVV10": -1.22, "optB88-vdW": -1.14, "RPBE": -0.34, "range": "0.88 eV, 91% of their mean size (0.08 eV without RPBE)", "signs": "agree"}, "mean_of_all_copies_eV": {"rev-vdW-DF2": -1.71, "r²SCAN+rVV10": -1.83, "optB88-vdW": -1.73, "RPBE": -1.19}, "in_rev-vdW-DF2": {"copies_by_their_bonds": {"I to 2 Al": 6, "I to 1 Al": 3}, "bonds_to_the_slab_Å": {"I–Al": "2.59 to 2.89"}, "to_the_nearest_other_copy_Å": "3.71 to 3.84", "mean_bader_charge_e": -0.65, "work_function_eV": 4.84, "largest_move_of_a_slab_atom_Å": 0.36, "the_last_copy_is_bonded": "I to 1 Al", "the_last_copy's_wavenumbers_cm-1": "67 69 116", "structure_Å": "I 5.85 4.60 2.41; I -0.08 1.14 2.41; I 0.25 8.27 2.70; I 3.87 1.24 2.24; I 4.06 8.12 2.25; I -1.87 4.72 2.58; I -3.66 7.96 2.45; I 1.84 4.68 2.45; I 2.31 11.71 2.77"}}], "denser_layers": "With 10 copies PET-MAD's relaxations left no such layer: two copies came within bonding distance (32 starts). DFT didn't try that count. So the last row is where the search ended, and a real layer may saturate before or after it.", "whether_the_methods_agree_on_further_copies": {"margin_eV": 0.05, "on_each_member's_sign": {"agree": 9, "disagree": 0}, "on_each_pair's_order": {"agree": 34, "disagree": 0, "too_close_to_tell": 2}}, "run_times": ["a search for a fragment's layers with the learned potential PET-MAD (100 atoms): 1,436 s on 16 vCPUs (Intel Xeon).", "anneals by molecular dynamics, and relaxations with a learned potential, and not DFT, 9 runs (91 to 99 atoms): 72 to 124 s each on one shared H100.", "relaxations with a learned potential, and not DFT, 9 runs (91 to 99 atoms): 1 to 2 s each on one shared H100.", "rev-vdW-DF2 relaxation of a slab in our DFT code, 36 runs (90 to 99 atoms): 31 to 353 s each on 16 vCPUs (AMD EPYC, Intel Xeon).", "rev-vdW-DF2 single point on a slab in our DFT code, with a search for lower electronic states, 11 runs (90 to 99 atoms): 43 to 758 s each on 16 vCPUs (AMD EPYC, Intel Xeon).", "r²SCAN+rVV10 single point on a slab in our DFT code, with a search for lower electronic states, 10 runs (90 to 99 atoms): 104 to 462 s each on 16 vCPUs (AMD EPYC, Intel Xeon).", "optB88-vdW single point on a slab in our DFT code, with a search for lower electronic states, 10 runs (90 to 99 atoms): 32 to 247 s each on 16 vCPUs (AMD EPYC, Intel Xeon).", "RPBE single point on a slab in our DFT code, with a search for lower electronic states, 10 runs (90 to 99 atoms): 34 to 108 s each on 16 vCPUs (AMD EPYC, Intel Xeon).", "rev-vdW-DF2 force constants of an adsorbate by finite differences in our DFT code, 9 runs (91 to 99 atoms): 69 to 454 s each on 16 vCPUs (AMD EPYC, Intel Xeon)."]}